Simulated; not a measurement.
{"formula": "CoNi14In", "space_group": "Amm2", "property": "relaxed structure and formation energy", "method": {"name": "r²SCAN", "program": "dft", "known_error": "On magnetic metals in our tests, it missed measured formation enthalpies by 0.08 eV per atom and volumes by 2% on average. Its competing phases and elements may have used any of our builds. Put on one zero, their energies agreed within 0.13 meV per atom in nine of ten, but about one magnetic run in fifty ended in another state."}, "notes": ["A learned potential took the relaxation's first steps, and DFT finished it. No distortion of lower symmetry was looked for, except any that an order of spins or orbitals brings, so the crystal may be unstable against one.", "The hull is built from a list of measured and predicted phases of these elements, in the same method. Most of those were relaxed by a learned potential and then loosely by DFT, which in a few left the potential's cell as it was.", "In our tests the cohesive energies of 22 transition metals missed by 0.4 eV per atom on average, and a compound carries its elements' errors in proportion.", "The states at the Fermi level are averaged over about 0.1 eV.", "A label such as Ni1 counts that element's sites, in the structure's order.", "Our list of phases has no other structure of this formula, so none was compared.", "r²SCAN puts the magnetic metals Cr, Fe and Co too low in energy beside many of their compounds, so one that has been made can seem unstable, most of all where that element is among its competing phases. In our tests, the formation energies of CoSb, Co₂P, Zr₂Co, HfCo₂, FeGe, FeSi and Cr₃Si lay about 0.1 to 0.2 eV per atom above measured ones, but those of Pt's alloys with Cr or Fe (CrPt₃, FePt, FePt₃ and Fe₃Pt) lay about as far below.", "r²SCAN can give a metal moments that are too large, or that the real one lacks, and can choose the wrong order."], "structure": {"cell": {"a": 8.173, "b": 5.02, "c": 8.662}, "sites": [["Co", "2a", 0, 0, 0], ["Ni", "2b", 0.5, 0, 0.1675], ["Ni", "2b", 0.5, 0, 0.6688], ["Ni", "4c", 0.2487, 0, 0.8357], ["Ni", "4c", 0.2595, 0, 0.332], ["Ni", "4d", 0, 0.2502, 0.2496], ["Ni", "4e", 0.5, 0.2481, 0.9162], ["Ni", "8f", 0.2576, 0.2441, 0.0859], ["In", "2a", 0, 0, 0.4997]], "relaxed_in": "r²SCAN", "before_relaxation": {"source": "a calculated one from the Alexandria database", "space_group": "Amm2", "cell": {"a": 8.256, "b": 5.07, "c": 8.758}, "sites": [["Co", "2a", 0, 0, 0], ["Ni", "2b", 0.5, 0, 0.1656], ["Ni", "2b", 0.5, 0, 0.6666], ["Ni", "4c", 0.2488, 0, 0.8337], ["Ni", "4c", 0.2591, 0, 0.3296], ["Ni", "4d", 0, 0.2498, 0.2498], ["Ni", "4e", 0.5, 0.249, 0.9152], ["Ni", "8f", 0.2575, 0.2437, 0.0844], ["In", "2a", 0, 0, 0.4997]]}}, "values": {"formation_energy_eV_per_atom": 0.062, "energy_above_hull_meV_per_atom": 93, "cohesive_energy_eV_per_atom": 4.46, "band_gap_eV": 0.0, "states_at_fermi_level_per_eV_per_atom": 1.18, "unenhanced_sommerfeld_coefficient_mJ_per_K2_per_mol_of_atoms": 2.79, "density_g_per_cm3": 9.3, "volume_Å3_per_atom": 11.11, "magnetic_order": "ferromagnetic", "kind_of_order_is_decided_in_this_method": true, "net_moment_μB_per_formula_unit": 11.01, "dimensions_of_bonding": 3, "is_polar": true, "nearest_neighbours_Å": {"Ni–Ni": 2.43, "Co–Ni": 2.48, "Ni–In": 2.5}, "neighbours": {"Co": "10 Ni at 2.48 to 2.55 Å and 2 In at 2.51 Å [anticuboctahedron]", "Ni1 and Ni6": "12 Ni at 2.43 to 2.53 Å [anticuboctahedron]", "Ni2": "12 Ni at 2.47 to 2.53 Å [anticuboctahedron]", "Ni3": "1 Co at 2.48 Å and 11 Ni at 2.49 to 2.52 Å [cuboctahedron]", "Ni4": "11 Ni at 2.43 to 2.57 Å and 1 In at 2.57 Å [cuboctahedron]", "Ni5": "2 Co at 2.50 and 2.51 Å, 2 In at 2.50 Å and 8 Ni at 2.50 to 2.57 Å [anticuboctahedron]", "Ni7": "10 Ni at 2.43 to 2.57 Å, 1 Co at 2.55 Å and 1 In at 2.58 Å [cuboctahedron]", "In": "10 Ni (4 at 2.50, 2 at 2.57 and 4 at 2.58 Å) and 2 Co at 2.51 Å [anticuboctahedron]"}, "lowest_mixture_of_other_formulas": [{"formula": "CoNi8", "space_group": "I4/mmm", "share_of_atoms": 0.562, "formation_energy_eV_per_atom": -0.007, "structure_is_from": "Alexandria"}, {"formula": "Ni", "share_of_atoms": 0.312}, {"formula": "NiIn", "space_group": "P6/mmm", "share_of_atoms": 0.125, "formation_energy_eV_per_atom": -0.222, "structure_is_from": "the Materials Project"}], "energy_above_that_mixture_meV_per_atom": 93}, "notes_on_the_results": {"notes": ["The formation energy is relative to ferromagnetic fcc Co (lower in r²SCAN than its usual form), ferromagnetic fcc Ni and tetragonal In."]}, "run_times": {"relaxation_and_ground_state": ["The learned potential PET-OMat, first guess at the structure, which DFT may not use (16 atoms): 7 s on 4 vCPUs (Intel Xeon).", "r²SCAN single point, 2 runs (16 atoms): 50 s (256 k-points, light settings) and 79 s (48 k-points, spin-polarised) on 4 vCPUs (Intel Xeon).", "r²SCAN single point, 51 runs (spin-polarised): from 30 s (16 atoms, 256 k-points, light settings) to 3.6 min (16 atoms, 1,200 k-points) on 16 vCPUs (Intel Xeon), summing to 66 min.", "r²SCAN relaxation, 4 runs (spin-polarised): from 78 s (16 atoms, 240 k-points, 5 steps) to 1.7 min (32 atoms, 120 k-points, 6 steps) on 16 vCPUs (Intel Xeon), summing to 5.9 min.", "r²SCAN single point with band energies (16 atoms, 1,200 k-points, bands at 219 k-points, spin-polarised): 5.2 min on 16 vCPUs (Intel Xeon).", "Together these used 21 vCPU-hours."]}}